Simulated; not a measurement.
{"formula": "Zr3RhAu2Zn3", "space_group": "P-62m", "property": "relaxed structure and formation energy", "method": {"name": "r²SCAN", "program": "our DFT code", "known_error": "On alloys and other crystals with few anions or none in our tests, it missed measured formation enthalpies by 0.05 eV per atom and volumes by 1.5% on average. Its competing phases and elements may have used any of our builds. Put on one zero, their energies agreed within 0.13 meV per atom in nine of ten, but about one magnetic run in fifty ended in another state."}, "notes": ["A learned potential took the relaxation's first steps, and DFT finished it. No distortion of lower symmetry was looked for, except any that an order of spins or orbitals brings, so the crystal may be unstable against one.", "The values with spin–orbit coupling rest on a further run, with no atom moved. All the others leave it out. In our tests on six compounds, our DFT code and VASP differed by 0.01 eV per atom on average in the coupling's effect on the formation energy.", "The hull is built from a list of measured and predicted phases of these elements, in the same method. Most of those were relaxed by a learned potential and then loosely by DFT, which in a few left the potential's cell as it was.", "In our tests the cohesive energies of 22 transition metals missed by 0.4 eV per atom on average, and a compound carries its elements' errors in proportion.", "The states at the Fermi level are averaged over about 0.1 eV.", "The formation energy is relative to ω-Zr (lower in r²SCAN than its usual form), fcc Rh, fcc Au and hcp Zn.", "Our list of phases has no other structure of this formula, so none was compared."], "values": {"formation_energy_eV_per_atom": -0.555, "energy_above_hull_meV_per_atom": 47, "cohesive_energy_eV_per_atom": 4.31, "band_gap_eV": 0.0, "states_at_fermi_level_per_eV_per_atom": 0.55, "unenhanced_sommerfeld_coefficient_mJ_per_K2_per_mol_of_atoms": 1.3, "density_g_per_cm3": 10.2, "volume_Å3_per_atom": 17.49, "magnetic_order": "none", "formation_energy_with_spin_orbit_eV_per_atom": -0.578, "band_gap_with_spin_orbit_eV": 0.0, "states_at_fermi_level_with_spin_orbit_per_eV_per_atom": 0.53, "dimensions_of_bonding": 3, "is_polar": false, "nearest_neighbours_Å": {"Rh–Zn": 2.68, "Au–Zn": 2.7, "Zr–Rh": 2.75}, "neighbours": {"Zr": "1 Rh at 2.75 Å, 4 Au at 2.88 Å, 6 Zn (4 at 2.97 and 2 at 3.08 Å) and 2 Zr at 3.22 Å", "Rh": "6 Zn at 2.68 Å and 3 Zr at 2.75 Å", "Au": "3 Zn at 2.70 Å, 6 Zr at 2.88 Å and 2 Au at 3.22 Å", "Zn": "2 Rh at 2.68 Å, 2 Au at 2.70 Å, 6 Zr (4 at 2.97 and 2 at 3.08 Å) and 2 Zn at 3.22 Å"}, "shortest_distances_of_other_pairs_Å": {"Rh–Rh": 3.22}, "lowest_mixture_of_other_formulas": [{"formula": "ZrAuZn", "space_group": "P6_3/mmc", "share_of_atoms": 0.667, "formation_energy_eV_per_atom": -0.536, "structure_is_from": "Alexandria"}, {"formula": "ZrRhZn", "space_group": "Cmcm", "share_of_atoms": 0.333, "formation_energy_eV_per_atom": -0.735, "structure_is_from": "Alexandria"}], "energy_above_that_mixture_meV_per_atom": 47}, "structure": {"cell": {"a": 7.508, "c": 3.223}, "sites": [["Zr", "3f", 0.3661, 0, 0], ["Rh", "1a", 0, 0, 0], ["Au", "2d", "1/3", "2/3", 0.5], ["Zn", "3g", 0.7154, 0, 0.5]], "relaxed_in": "r²SCAN", "before_relaxation": {"source": "a calculated one from the Open Quantum Materials Database", "space_group": "P-62m", "cell": {"a": 7.584, "c": 3.232}, "sites": [["Zr", "3f", 0.3669, 0, 0], ["Rh", "1a", 0, 0, 0], ["Au", "2d", "1/3", "2/3", 0.5], ["Zn", "3g", 0.717, 0, 0.5]]}}, "notes_on_the_results": {"notes": ["No lower state came from starting with parallel or opposed spins. The first, coarse run had moments, which died in the relaxation."]}, "run_times": {"relaxation_and_ground_state": ["The learned potential PET-MAD, first guess at the structure, which DFT may not use (9 atoms): 13 s on 4 vCPUs (AMD EPYC).", "Our DFT code, r²SCAN single point, 11 runs: from 9 s (9 atoms, 63 k-points, spin-polarised) to 38 s (18 atoms, 150 k-points, spin-polarised, light settings) on 4 vCPUs (AMD EPYC), summing to 3.3 min.", "Our DFT code, r²SCAN single point, 3 runs (18 atoms, spin-polarised, light settings): from 27 s (150 k-points) to 32 s (198 k-points) on 16 vCPUs (AMD EPYC), summing to 86 s.", "Our DFT code, r²SCAN relaxation, 2 runs (9 atoms, 300 k-points, spin-polarised, 6 steps): 15 to 20 s each on 16 vCPUs (AMD EPYC).", "Our DFT code, r²SCAN single point with band energies (9 atoms, 324 k-points, bands at 144 k-points): 13 s on 16 vCPUs (AMD EPYC).", "Our DFT code, r²SCAN single point with density of states (9 atoms, 144 k-points, 1,152-point k-mesh for the density of states): 17 s on 4 vCPUs (AMD EPYC).", "Our DFT code, r²SCAN+SOC single point with density of states (9 atoms, 144 k-points, 1,152-point k-mesh for the density of states): 23 s on 16 vCPUs (AMD EPYC).", "Together these used 57 vCPU-minutes."]}}